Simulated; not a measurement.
{"formula": "SrCo2Ga2", "space_group": "Fddd", "property": "relaxed structure and formation energy", "method": {"name": "r²SCAN", "program": "dft", "known_error": "On magnetic metals in our tests, it missed measured formation enthalpies by 0.08 eV per atom and volumes by 2% on average. Its competing phases and elements may have used any of our builds. Put on one zero, their energies agreed within 0.13 meV per atom in nine of ten, but about one magnetic run in fifty ended in another state."}, "notes": ["A learned potential took the relaxation's first steps, and DFT finished it. No distortion of lower symmetry was looked for, except any that an order of spins or orbitals brings, so the crystal may be unstable against one.", "The hull is built from a list of measured and predicted phases of these elements, in the same method. Most of those were relaxed by a learned potential and then loosely by DFT, which in a few left the potential's cell as it was.", "In our tests the cohesive energies of 22 transition metals missed by 0.4 eV per atom on average, and a compound carries its elements' errors in proportion.", "Our list of phases has no other structure of this formula, so none was compared.", "r²SCAN puts the magnetic metals Cr, Fe and Co too low in energy beside many of their compounds, so one that has been made can seem unstable, most of all where that element is among its competing phases. In our tests, the formation energies of CoSb, Co₂P, Zr₂Co, HfCo₂, FeGe, FeSi and Cr₃Si lay about 0.1 to 0.2 eV per atom above measured ones, but those of Pt's alloys with Cr or Fe (CrPt₃, FePt, FePt₃ and Fe₃Pt) lay about as far below.", "r²SCAN can give a metal moments that are too large, or that the real one lacks, and can choose the wrong order."], "caution": "Some of these results are doubtful; see the notes after them.", "values": {"formation_energy_eV_per_atom": -0.146, "energy_above_hull_meV_per_atom": 215, "cohesive_energy_eV_per_atom": 3.53, "band_gap_eV": 0.0, "states_at_fermi_level_per_eV_per_atom": 0.24, "unenhanced_sommerfeld_coefficient_mJ_per_K2_per_mol_of_atoms": 0.58, "density_g_per_cm3": 6.12, "volume_Å3_per_atom": 18.73, "magnetic_order": "antiferromagnetic", "kind_of_order_is_decided_in_this_method": true, "net_moment_μB_per_formula_unit": 0.0, "dimensions_of_bonding": 3, "is_polar": false, "nearest_neighbours_Å": {"Co–Ga": 2.36, "Sr–Ga": 3.2}, "neighbours": {"Sr": "10 Ga (2 at 3.20, 4 at 3.34 and 4 at 3.69 Å) and 8 Co (4 at 3.26 and 4 at 3.34 Å)", "Co": "4 Ga (2 at 2.36 and 2 at 2.37 Å), 3 Co (2 at 2.86 and 1 at 3.17 Å) and 4 Sr (2 at 3.26 and 2 at 3.34 Å)", "Ga": "4 Co (2 at 2.36 and 2 at 2.37 Å), 3 Ga (2 at 3.19 and 1 at 3.51 Å) and 5 Sr (1 at 3.20, 2 at 3.34 and 2 at 3.69 Å)"}, "lowest_mixture_of_other_formulas": [{"formula": "SrGa2", "space_group": "P6/mmm", "share_of_atoms": 0.6, "formation_energy_eV_per_atom": -0.602, "structure_is_from": "the Materials Project"}, {"formula": "Co", "share_of_atoms": 0.4}], "energy_above_that_mixture_meV_per_atom": 215}, "structure": {"origin_choice": 2, "cell": {"a": 5.693, "b": 9.903, "c": 13.29}, "sites": [["Sr", "8a", 0.125, 0.125, 0.125], ["Co", "16g", 0.125, 0.125, 0.5056], ["Ga", "16f", 0.125, 0.4479, 0.125]], "relaxed_in": "r²SCAN", "before_relaxation": {"source": "a calculated one from the Alexandria database", "space_group": "Fddd", "origin_choice": 2, "cell": {"a": 5.713, "b": 10.23, "c": 12.761}, "sites": [["Sr", "8a", 0.125, 0.125, 0.125], ["Co", "16g", 0.125, 0.125, 0.5111], ["Ga", "16f", 0.125, 0.4416, 0.125]]}}, "notes_on_the_results": {"notes": ["The states at the Fermi level are averaged over about 0.1 eV. Its bands overlap so little that this average may be what gives it most of them, so they and the Sommerfeld coefficient are only rough.", "The formation energy is relative to fcc Sr (ferromagnetic in r²SCAN, unlike the real metal; the moments lower that metal by about 8 meV per Sr atom), ferromagnetic fcc Co (lower in r²SCAN than its usual form) and α-Ga.", "The relaxed crystal is itself among the listed phases, one built by analogy with a form of SrRh₂Ga₂.", "It has no gap, as the valence and conduction bands overlap, by at least 0.11 eV."]}, "run_times": {"relaxation_and_ground_state": ["The learned potential PET-OMat, first guess at the structure, which DFT may not use (10 atoms): 8 s on 4 vCPUs (AMD EPYC).", "r²SCAN single point, 12 runs (10 atoms): from 18 s (240 k-points, light settings) to 63 s (240 k-points, spin-polarised, light settings) on 4 vCPUs (Intel Xeon), summing to 8.4 min.", "r²SCAN single point, 11 runs (spin-polarised): from 7 s (10 atoms, 240 k-points, light settings) to 59 s (20 atoms, 128 k-points, light settings) on 16 vCPUs, summing to 5.2 min.", "r²SCAN relaxation, 7 runs (10 atoms, spin-polarised): from 10 s (240 k-points, 6 steps) to 47 s (240 k-points, 7 steps) on 16 vCPUs, summing to 3.4 min.", "r²SCAN single point with band energies, 3 runs (10 atoms, 480 k-points, spin-polarised): from 16 s (bands at 59 k-points) to 58 s (bands at 398 k-points) on 16 vCPUs, summing to 2.1 min.", "Together these used 3.4 vCPU-hours."]}}